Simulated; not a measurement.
{"formula": "FeGaSbO6", "space_group": "C2/c", "property": "magnetic ordering temperature, exchange couplings and magnons", "method": {"name": "r²SCAN+U (U = 2.5 eV on Fe) fit to collinear orders' energies, with a classical Monte Carlo", "program": "The DFT code and UppASD 6.0.2", "known_error": "On oxides and fluorides with a U it was mostly too low, and came within a quarter of the measured ordering temperature for 7 of 9 in our first test but only 1 of 11 in a second, where it gave 0.1 to 2 times the measured one, and it was far too high for a ferromagnetic iodide."}, "notes": ["The couplings are from the energies of collinear orders, with the relaxed crystal held. 19 runs were made, in cells of up to 72 atoms. The k-meshes have 24 to 48 points.", "The Curie–Weiss temperature is much rougher than an ordering temperature, and can have the wrong sign where couplings compete.", "With the same couplings, quantum spins S would have mean-field and Curie–Weiss temperatures (S + 1)/S times as large as these classical ones.", "With a U the couplings and magnons may still be too strong. Classical spins order too low, which can hide that in the temperature.", "The values leave out spin–orbit coupling.", "The remaining notes are on the crystal's structure and ground state.", "In our tests on oxides, the gap in r²SCAN with a U missed measured ones by 0.5 eV on average, and was about as often too wide as too narrow.", "r²SCAN+U can choose the wrong magnetic order, or give one to a crystal that really has none."], "caution": "Some of these results are doubtful; see the notes after them.", "values": {"curie_temperature_K": null}, "structure": {"cell": {"a": 5.164, "b": 8.762, "c": 8.552, "beta": 94.08}, "sites": [["Fe", "4a", 0, 0, 0], ["Ga", "4e", 0, 0.3281, 0.25], ["Sb", "4e", 0, 0.672, 0.25], ["O", "8f", 0.1356, 0.4998, 0.1171], ["O", "8f", 0.1625, 0.1663, 0.1312], ["O", "8f", 0.1655, 0.1657, 0.6324]], "relaxed_in": "r²SCAN+U (U = 2.5 eV on Fe)", "starting_structure": "a calculated one from the Alexandria database"}, "ground_state": {"method": "r²SCAN+U", "program": "dft", "energy_above_hull_meV_per_atom": 178, "magnetic_order": "ferrimagnetic"}, "notes_on_the_results": {"notes": ["The fit is too poor for any of the figures below to be given as a value. Such a misfit comes from couplings of more than two spins, from orbitals that are filled differently in different orders, or from longer couplings than could be fitted.", "They are fitted to E = −Σ J e·e over pairs of unit vectors, so a positive J favours parallel spins. There are 7 couplings, out to 6.8 Å, which take in those of longer bonds. Of the couplings, 6 are too small to tell from none, and taken as none. The fit misses the energies by 67 meV per spin, where those energies span 310 meV per spin. The spins are Fe 4.0 μB, by the orders' net moments.", "The chief couplings in meV, each with the first atom's number of such neighbours: Fe–Fe +32.5 (2 at 5.16 Å).", "All of one atom's couplings add up to: Fe +64.9 meV.", "In the model this order is stable against every small turn, so no spiral, canting or other order lies lower.", "In a classical Monte Carlo (UppASD) it orders at 4.7 K, against 251 K in mean field. Its couplings of over a twentieth of the strongest join the spins only into chains. The Monte Carlo's figure then rests on what little holds the order together, and on the shape of the sample that was simulated, so it isn't given as a value. Whether and where the real crystal orders would also depend on quantum fluctuations and on the anisotropy, which is left out. The Curie–Weiss temperature is +251 K for these classical spins.", "Magnons, by UppASD's linear spin-wave theory without anisotropy: their band is 65 meV wide, and no stiffness is given for the long waves, since it would rest on the net moment, and these spins don't add up to the crystal's.", "The remaining notes are on the crystal's structure and ground state.", "The crystal's relaxation began in space group P-31c with 18 atoms in the primitive cell, and didn't keep that symmetry."]}, "run_times": {"this_property": ["r²SCAN+U single point, 19 runs (spin-polarised): from 20 s (36 atoms, 48 k-points) to 64 s (72 atoms, 36 k-points) on 16 vCPUs, summing to 13 min.", "UppASD, classical Heisenberg Monte Carlo temperature scan with the model's ground state and spin waves (4 spins and 4 couplings per cell, supercells of some thousands of spins): 33 s on 16 vCPUs (AMD EPYC).", "Together these used 3.7 vCPU-hours."]}}